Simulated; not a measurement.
{"formula": "CaMg(AsO4)F", "space_group": "C2/c", "property": "doping limits", "method": {"name": "r²SCAN supercells of the charged native defects, at one k-point, corrected for their size, and set against HSE06's band edges", "program": "VASP 6.6.1, with our DFT code for the band edges and the permittivity, and pydefect 0.10.1 for the correction", "known_error": "Where two crystals' limits differed by 0.75 eV or more, the one with the lower value had reached the higher measured carrier density in 26 of 26 p-type pairs, mostly against three oxides, and 36 of 47 n-type ones, and in wide gaps the limits can be too hopeful by 0.7 eV or more."}, "notes": ["A limit is the Fermi level at which the first of these native defects costs nothing, and says nothing of whether a dopant dissolves or is shallow. The growth may be as rich in F as the element is at 0 K, and isn't limited by the hot gas.", "The remaining notes are on the crystal's structure and ground state.", "The gap in r²SCAN is typically 20 to 30% too narrow, by our tests."], "caution": "Some of these results are doubtful; see the notes after them.", "structure": {"cell": {"a": 6.698, "b": 8.944, "c": 7.066, "beta": 113.42}, "sites": [["Ca", "4e", 0, 0.3322, 0.25], ["Mg", "4a", 0, 0, 0], ["As", "4e", 0, 0.6787, 0.25], ["O", "8f", 0.1133, 0.2152, 0.6203], ["O", "8f", 0.179, 0.438, 0.9231], ["F", "4e", 0, 0.0818, 0.25]], "relaxed_in": "r²SCAN", "starting_structure": "a calculated one from the Materials Project"}, "values": {"host_band_gap_eV": 6.32, "p_type_limit_above_valence_band_eV": 1.67, "n_type_limit_below_conduction_band_eV": 1.22, "growth_for_these_limits": "the best for each doping", "are_only_lower_bounds": true}, "ground_state": {"method": "r²SCAN", "program": "our DFT code", "energy_above_hull_meV_per_atom": 0, "magnetic_order": "none"}, "notes_on_the_results": {"notes": ["The limits are from vacancies of Ca, Mg, As, O and F; the vacancy of a whole AsO₄ ion; interstitial Ca, Mg, As, O and F; the antisites F on O, F on Ca, F on Mg, F on As, O on Ca, O on Mg, O on As, Ca on F, Ca on O, Mg on F, Mg on O, As on F, As on O, As on Ca, As on Mg, O on F, Ca on As and Mg on As. Net charges are in brackets, with any spin. With its electrons paired, each is taken at its usual charges, or, if it has none, at growing charges of both signs, up to one that is too great for it, and beyond 4 only as far as its ions' full charges lead. Unpaired electrons are tried where one of those states has a level for them. A listed state needn't be the defect's stable one anywhere in the gap, and at a high charge may include carriers that the host traps beside it. No molecular ion was calculated as an interstitial. The supercell has 80 atoms, and its images lie 10.0 Å apart. There, at one mean-value k-point, away from Γ, VASP relaxed 230 defect structures with PBEsol, and then, with r²SCAN, each defect's best at each charge that it held. A relaxation stops, often at its first step in the second functional, once it is predicted to gain under 4 meV more in the first or 8 meV in the second, and that gain is counted. One that runs out of steps may have up to 50 meV left. The size correction (after Kumagai and Oba) uses a static permittivity of 7.9 to 15.1 by axis.", "Aligned by the mean electrostatic potential, HSE06's valence-band top lies 0.83 eV below r²SCAN's, and its conduction-band bottom 0.39 eV above r²SCAN's, whose gap is 5.10 eV with the supercell's settings. The chemical potentials are bounded by the crystal's competing phases, calculated in our DFT code with r²SCAN at 0 K, and by O₂ at 1000 K and 1 bar, with free energies from CODATA and the NIST-JANAF tables. Any lower form of its own formula is ignored.", "p-type limit: 1.67 eV, counted from the valence-band top into the gap. With the Fermi level there, the AsO₄ vacancy (3+), the O vacancy (2+) and the F vacancy (+) cost nothing. This is in the growth that favours p-type doping most, with chemical potentials, counted from the elements at 0 K, of −5.85 eV for Ca, −4.91 eV for Mg, −3.25 eV for As, −1.10 eV for O and −3.44 eV for F, in equilibrium with O₂ gas at 1000 K and 1 bar and solid CaF₂ from the Materials Project.", "In that growth, with the Fermi level at the valence-band top, the formation energies, in the order in which the donors would pin it, are −5.00 eV for the AsO₄ vacancy (3+), −3.33 eV for the O vacancy (2+), −1.67 eV for the F vacancy (+), −2.76 eV for interstitial Mg (2+), −1.32 eV for F on O (+), −4.38 eV for Ca on O (4+), −3.28 eV for Mg on F (3+), −2.05 eV for interstitial Ca (2+), −3.73 eV for Mg on O (4+), −2.66 eV for As on Mg (3+), −2.62 eV for Ca on F (3+), −2.91 eV for As on O (5+), −1.62 eV for Ca on O (3+, spin 1/2), −1.91 eV for As on F (4+), −1.28 eV for Mg on O (3+, spin 1/2), −1.99 eV for interstitial As (5+), −1.18 eV for interstitial As (3+), −1.37 eV for interstitial As (4+, spin 1/2), −1.32 eV for As on O (4+, spin 1/2), −0.53 eV for Ca on O (2+), −0.27 eV for As on Mg (2+, spin 1/2), −0.30 eV for As on F (3+, spin 1/2), −0.04 eV for Mg on O (2+), 0.12 eV for As on Ca (3+), 0.53 eV for As on O (3+), 0.38 eV for the O vacancy (+, spin 1/2), 0.91 eV for Mg on F (2+, spin 1/2), 1.06 eV for interstitial F (2+, spin 1/2), 1.06 eV for As on Ca (2+, spin 1/2), 1.84 eV for interstitial As (2+, spin 1/2), 2.47 eV for As on F (2+), 5.04 eV for F on As (4+, spin 1), 3.04 eV for As on O (2+, spin 1/2), 1.61 eV for As on Ca (+), 1.66 eV for interstitial Mg (+, spin 1/2), 5.09 eV for O on Ca (3+, spin 1/2), 1.71 eV for As on Mg (+), 2.21 eV for interstitial F (+), 4.56 eV for O on Ca (2+), 6.24 eV for O on Mg (2+), 3.14 eV for Ca on F (+), 7.05 eV for F on As (2+, spin 1), 3.63 eV for Mg on O (+, spin 1/2), 5.08 eV for O on Ca (+, spin 1/2), 5.36 eV for As on O (+), 5.72 eV for Mg on F (+), 6.00 eV for As on F (+, spin 1/2), 6.62 eV for O on Mg (+, spin 1/2), 7.08 eV for F on As (+, spin 1/2) and 7.34 eV for O on As (+). Where a defect costs more at a greater charge, by these energies it never takes that charge with the Fermi level in the gap. For a lower form of interstitial F (+) and As on F (6+) there is only a rough estimate from PBEsol, by which each would pin the Fermi level later. Around the AsO₄ vacancy (3+), its 5 nearest Ca (at first 3.06 to 3.64 Å away) move by 0.2 to 0.4 Å outwards, and its 4 nearest Mg (at first 3.41 to 3.47 Å away) move about 0.2 Å outwards, counted from where the ion's middle was.", "n-type limit: 1.22 eV, counted from the conduction-band bottom into the gap. With the Fermi level there, the Ca vacancy (2−) costs nothing. This is in the growth that favours n-type doping most, with chemical potentials, counted from the elements at 0 K, of −4.44 eV for Ca, −3.51 eV for Mg, 0.00 eV for As, −2.44 eV for O and −4.15 eV for F, in equilibrium with elemental As, solid CaF₂ from the Materials Project, solid Ca₅(AsO₄)₃F from the Materials Project and solid MgO from the Materials Project.", "In that growth, with the Fermi level at the conduction-band bottom, the formation energies, in the order in which the acceptors would pin it, are −2.44 eV for the Ca vacancy (2−), −1.79 eV for the Mg vacancy (2−), −0.73 eV for O on F (−), −2.13 eV for Mg on As (3−), −2.49 eV for O on Ca (4−), −1.54 eV for F on Mg (3−), −0.46 eV for the F vacancy (−), −1.22 eV for F on Ca (3−), −0.80 eV for interstitial O (2−), −0.12 eV for O on Ca (3−, spin 1/2), 0.02 eV for Ca on As (3−), 0.53 eV for F on As (6−), 0.75 eV for the As vacancy (5−), 0.16 eV for interstitial F (−), 1.11 eV for F on As (5−, spin 1/2), 1.43 eV for the As vacancy (4−, spin 1/2), 0.78 eV for Mg on As (2−, spin 1/2), 1.37 eV for As on O (3−), 1.86 eV for Mg on O (4−), 2.77 eV for O on As (5−), 1.54 eV for As on O (2−, spin 1/2), 2.35 eV for Mg on O (3−, spin 1/2), 3.16 eV for Ca on F (4−, spin 1/2), 3.34 eV for Ca on O (4−), 3.38 eV for As on F (4−), 1.78 eV for O on Ca (2−), 3.95 eV for O on As (4−, spin 1/2), 3.11 eV for Ca on F (3−), 2.23 eV for F on Mg (2−, spin 1/2), 2.28 eV for F on Ca (2−, spin 1/2), 2.33 eV for Mg on O (2−), 2.34 eV for O on Mg (2−), 4.91 eV for F on As (4−), 3.75 eV for Ca on O (3−, spin 1/2), 2.70 eV for Ca on As (2−, spin 1/2), 4.06 eV for As on F (3−, spin 1/2), 1.41 eV for As on O (−), 5.01 eV for O on As (3−), 3.35 eV for As on F (2−), 1.82 eV for interstitial O (−, spin 1/2), 5.55 eV for Mg on F (3−), 3.71 eV for Ca on O (2−), 6.45 eV for F on As (3−, spin 1/2), 6.19 eV for Mg on F (2−, spin 1/2), 3.18 eV for the Ca vacancy (−, spin 1/2), 6.74 eV for O on As (2−, spin 1/2), 3.83 eV for the Mg vacancy (−, spin 1/2), 8.52 eV for F on As (2−, spin 1), 4.29 eV for Mg on O (−, spin 1/2), 4.59 eV for Ca on F (−), 4.90 eV for As on F (−, spin 1/2), 4.98 eV for Ca on O (−, spin 1/2), 5.43 eV for O on Ca (−, spin 1/2), 5.78 eV for F on Ca (−), 6.01 eV for O on Mg (−, spin 1/2), 6.64 eV for F on Mg (−), 6.70 eV for Mg on F (−), 9.96 eV for O on As (−) and 11.10 eV for F on As (−, spin 1/2). Where a defect costs more at a greater charge, by these energies it never takes that charge with the Fermi level in the gap. For O on Mg (4−) and O on As (7−) there is only a rough estimate from PBEsol, by which each would pin the Fermi level later. Around the Ca vacancy (2−), its nearest F (at first 2.24 Å away) moves by under 0.05 Å on average, and its 6 nearest O (at first 2.42 to 2.63 Å away) move about 0.2 Å outwards.", "HSE06 often falls short in a gap this wide. DD-RSH-CAM, a hybrid whose exact exchange follows the crystal's screening in r²SCAN, puts the band edges 8.8 eV apart, by our DFT code and without spin–orbit coupling. In oxides that is often 0.5 eV or more too wide. With its edges in place of HSE06's, the same defects would give a p-type limit of 3.41 eV and an n-type limit of 2.00 eV. That can't be trusted across so large a difference, but the limits from HSE06 are probably too hopeful.", "F on Ca (+), F on Mg (+), O on Ca (4+), O on Mg (4+), O on Mg (3+), O on As (3+), O on As (2+), Ca on F (2+), As on O (7+) and As on O (6+) are left out, since each doesn't hold that charge here, and takes electrons from the valence band or from distant atoms. Ca on F (2−) is left out, since it doesn't hold that charge here, and gives electrons to the conduction band or to distant atoms. F on As (3+) is left out, since it gave no energy, so a limit may in truth lie deeper in the gap. Whether a defect holds a charge was tested only in PBEsol or r²SCAN, so a state that is left out might be held with the Fermi level between r²SCAN's band edge and HSE06's. One of the runs for F on As (4+, spin 1) gave no usable energy, so a cheaper form may have been missed. A hole or an electron in a wide orbital that is made of a band's own states is taken to move with that band's edge from r²SCAN to HSE06. The formation energies above include that change, which is 0.83 eV for O on Ca (3+, spin 1/2), 0.83 eV for the Ca vacancy (−, spin 1/2) and 0.83 eV for the Mg vacancy (−, spin 1/2).", "The remaining notes are on the crystal's structure and ground state.", "The crystal's relaxation began in space group Cc with 16 atoms in the primitive cell, and ended within 0.03 Å of the higher symmetry of space group C2/c."]}, "run_times": {"this_property": ["Our DFT code, r²SCAN single point (16 atoms, 48 k-points): 9 s on 4 vCPUs (AMD EPYC).", "Our DFT code, HSE06 single point (16 atoms, 30 k-points): 26 s on 16 vCPUs (AMD EPYC).", "Our DFT code, r²SCAN single point with band energies (16 atoms, 120 k-points, bands at 4 k-points): 17 s on 4 vCPUs (AMD EPYC).", "Our DFT code, r²SCAN DFPT Γ-point phonons, permittivity and Born charges with their ground state (16 atoms, 48 k-points, further k-points of its own for the field's response): 34 s on 16 vCPUs (AMD EPYC).", "pydefect, finite-size charge corrections, 343 runs: 1 to 4 s each on 4 vCPUs, summing to 13 min.", "Our DFT code, r²SCAN DFPT permittivity and Born charges with their ground state (16 atoms, 48 k-points, further k-points of its own for the field's response): 13 s on 16 vCPUs (AMD EPYC).", "Our DFT code, RPA@r²SCAN dielectric matrix at one q-point with its ground state (16 atoms, 3 k-points, 810 empty bands, 150 eV screening cutoff): 15 s on 16 vCPUs (AMD EPYC).", "Our DFT code, DD-RSH-CAM single point (16 atoms, 30 k-points): 33 s on 16 vCPUs (Intel Xeon).", "Its runs, timed or not, include those on the perfect crystal, and any on an element, but not those behind its hull of competing phases."]}}